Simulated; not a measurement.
{"formula": "BiMgVO5", "space_group": "P2_1/c", "property": "point defect", "of": {"defect": "Mg on Bi's site"}, "method": {"name": "HSE06 supercell at one k-point, with the atoms held where r²SCAN left them after a search in PBEsol, and corrected for its size", "program": "VASP 6.6.1, with our DFT code for the band gap and the permittivities, and pydefect 0.10.1 for the correction", "known_error": "This sort of defect wasn't checked systematically, but donors' levels deeper than 0.1 eV were 0.3 eV from measured ones on average, and anion vacancies' 0.5 eV; it binds localised holes less deeply than our study in r²SCAN, by up to 2 eV in the widest gaps."}, "notes": ["Charges from +1 to −1 were calculated, in a supercell of 96 atoms whose images lie 10.4 Å apart. There, at one mean-value k-point, away from Γ, VASP relaxed nine defect structures with PBEsol, and then, with r²SCAN, the best at each charge that the defect held. A relaxation stops, often at its first step in the second functional, once it is predicted to gain under 4 meV more in the first or 8 meV in the second, and that gain is counted. One that runs out of steps may have up to 50 meV left. The size correction (after Kumagai and Oba) uses a static permittivity of 9 to 22 by axis.", "This Mg has no valence electron left to give once the defect's charge is −1, so at +1 the further holes are on the host's atoms. Only the nearest neighbours are listed, so longer bonds may be left out.", "In such a compound of Bi and V, HSE06's gap may be too wide as well as too narrow, and the levels' depths err with it.", "The remaining notes are on the crystal's structure and ground state.", "With spin–orbit coupling a gap in r²SCAN is usually too narrow, so it needn't be nearer the real one than the gap without."], "caution": "Some of these results are doubtful; see the notes after them.", "structure": {"cell": {"a": 5.31, "b": 11.605, "c": 7.847, "beta": 113.03}, "sites": [["Bi", "4e", 0.0656, 0.0947, 0.1796], ["Mg", "4e", 0.4491, 0.079, 0.8236], ["V", "4e", 0.1897, 0.6492, 0.9732], ["O", "4e", 0.1493, 0.1729, 0.6311], ["O", "4e", 0.2373, 0.0261, 0.9837], ["O", "4e", 0.2569, 0.5731, 0.1741], ["O", "4e", 0.2958, 0.5699, 0.8261], ["O", "4e", 0.3261, 0.7145, 0.5155]], "relaxed_in": "r²SCAN", "starting_structure": "a calculated one from the Materials Project"}, "values": {"host_band_gap_eV": 4.4, "stable_charges": [1, -1], "further_charges_may_be_stable": true, "transition_levels": [{"charges": "+1/-1", "above_valence_band_eV": 0.77, "below_conduction_band_eV": 3.63}]}, "ground_state": {"method": "r²SCAN", "program": "our DFT code", "energy_above_hull_meV_per_atom": 0, "magnetic_order": "none"}, "notes_on_the_results": {"notes": ["VASP then ran HSE06 on four of the defect's structures and on the perfect cell, with the atoms held. Those are the states that were stable in r²SCAN or might become so, and the hybrid hasn't tested any other charge. The valence-band top is the perfect cell's highest level, moved by r²SCAN's step from its k-point to the true top, and the gap of 4.4 eV is HSE06's by our DFT code. These values leave out spin–orbit coupling, which narrows the ground state's gap by 0.11 eV.", "As the Fermi level rises through the gap, the defect's charge goes from +1 to −1. (+1/−1) lies 0.77 eV above the valence-band top and 3.63 eV below the conduction-band bottom. It takes more than one electron at once, but there the charge 0 lies 0.10 eV higher, so near that a negative U isn't shown.", "Counting from the valence-band top, the study from r²SCAN's energies, in the same gap, has (+1/0) unsettled at 0.23 eV; (0/−1) at 1.14 eV. That study's energy at a charge of 0 isn't plain r²SCAN's, whose self-interaction tends to spread a carrier. The trapped hole's energy is taken from its orbital, as calculated in the same structure without that carrier.", "At a charge of −1, it has 5 O at 1.97 to 2.28 Å, where Bi had 5 O at 2.14 to 2.47 Å, and lies 0.4 Å off the site. At a charge of +1, it has 6 O at 2.01 to 2.41 Å, where Bi had 5 O at 2.14 to 2.47 Å, and lies 0.3 Å off the site, and one O atom has moved 0.8 Å off its site, and two O have formed a bond of 1.57 Å.", "With self-interaction taken out, the study in r²SCAN traps a hole 1.14 eV from the valence-band top, at a charge of 0. Methods can differ by half an eV or more on such a carrier, even on one structure.", "The remaining notes are on the crystal's structure and ground state.", "Learned potentials relaxed some other structures of this formula and put them higher, and DFT didn't calculate them, so one may still be lower.", "The ground state's band edges weren't searched for again with spin–orbit coupling, so its gap with that may be too wide.", "Without spin–orbit coupling, a wide gap in r²SCAN of an oxide of Bi is typically within about 10% of the measured edge of absorption."]}, "run_times": {"this_property": ["Our DFT code, r²SCAN single point (32 atoms, 24 k-points): 20 s on 4 vCPUs (AMD EPYC).", "Our DFT code, HSE06 single point with band energies (32 atoms, 12 k-points, bands at 5 k-points): 3.6 min on 16 vCPUs (AMD EPYC).", "Our DFT code, r²SCAN single point with band energies (32 atoms, 48 k-points, bands at 4 k-points): 12 s on 16 vCPUs (AMD EPYC).", "Our DFT code, r²SCAN DFPT Γ-point phonons, permittivity and Born charges with their ground state (32 atoms, 24 k-points, further k-points of its own for the field's response): 99 s on 16 vCPUs (AMD EPYC).", "pydefect, finite-size charge corrections, 17 runs: 2 to 5 s each on 4 vCPUs, summing to 44 s.", "Its runs, timed or not, include those on the perfect crystal, and the semilocal search for the defect's structures."]}}